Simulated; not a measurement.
{"formula": "LaSiBi", "space_group": "Cmcm", "property": "relaxed structure and formation energy", "method": {"name": "r²SCAN+rVV10", "program": "dft"}, "notes": ["A learned potential took the relaxation's first steps, and DFT finished it. No distortion of lower symmetry was looked for, except any that an order of spins or orbitals brings, so the crystal may be unstable against one.", "The values with spin–orbit coupling rest on a further run, with no atom moved. All the others leave it out.", "The hull is built from a list of measured and predicted phases of these elements, in the same method. Most of those were relaxed by a learned potential and then loosely by DFT, which in a few left the potential's cell as it was.", "Without spin–orbit coupling, which lowers free atoms of Tl, Pb, Bi and Po, the cohesive energy is too high.", "The states at the Fermi level are averaged over about 0.1 eV.", "The formation energy is relative to double hcp La, diamond Si and rhombohedral Bi.", "Our list of phases has no other structure of this formula, so none was compared."], "structure": {"cell": {"a": 4.372, "b": 17.617, "c": 4.331}, "sites": [["La", "4c", 0, 0.1, 0.25], ["Si", "4c", 0, 0.4697, 0.25], ["Bi", "4c", 0, 0.3181, 0.25]], "relaxed_in": "r²SCAN+rVV10", "before_relaxation": {"source": "a calculated one from the Alexandria database", "space_group": "Cmcm", "cell": {"a": 4.36, "b": 17.929, "c": 4.238}, "sites": [["La", "4c", 0, 0.0957, 0.25], ["Si", "4c", 0, 0.4668, 0.25], ["Bi", "4c", 0, 0.3118, 0.25]]}}, "values": {"formation_energy_eV_per_atom": -0.738, "energy_above_hull_meV_per_atom": 132, "cohesive_energy_eV_per_atom": 4.6, "band_gap_eV": 0.0, "states_at_fermi_level_per_eV_per_atom": 0.37, "unenhanced_sommerfeld_coefficient_mJ_per_K2_per_mol_of_atoms": 0.87, "density_g_per_cm3": 7.49, "volume_Å3_per_atom": 27.79, "magnetic_order": "none", "formation_energy_with_spin_orbit_eV_per_atom": -0.746, "band_gap_with_spin_orbit_eV": 0.0, "states_at_fermi_level_with_spin_orbit_per_eV_per_atom": 0.31, "dimensions_of_bonding": 3, "is_polar": false, "nearest_neighbours_Å": {"Si–Si": 2.41, "Si–Bi": 2.67, "La–Si": 3.17}, "neighbours": {"La": "6 Si (2 at 3.17 and 4 at 3.31 Å) and 5 Bi (4 at 3.40 and 1 at 3.84 Å)", "Si": "2 Si at 2.41 Å (128° apart), 1 Bi at 2.67 Å and 6 La (2 at 3.17 and 4 at 3.31 Å)", "Bi": "1 Si at 2.67 Å and 5 La (4 at 3.40 and 1 at 3.84 Å)"}, "shortest_distances_of_other_pairs_Å": {"Bi–Bi": 3.9}, "lowest_mixture_of_other_formulas": [{"formula": "LaBi", "space_group": "Fm-3m", "share_of_atoms": 0.667, "formation_energy_eV_per_atom": -1.305, "structure_is_from": "the Materials Project"}, {"formula": "Si", "share_of_atoms": 0.333}], "energy_above_that_mixture_meV_per_atom": 132}, "notes_on_the_results": {"notes": ["The strongest bonds, judged by their lengths, form a three-dimensional network, which would be layers without the La–Bi bonds of 3.84 Å or more.", "No lower state came from starting with parallel spins."], "on_the_method": {"known_error": "On compounds with a large volume per atom in our tests, it missed measured formation enthalpies by 0.06 eV per atom and volumes by 1.7% on average. Its competing phases and elements may have used any of our builds. Put on one zero, their energies agreed within 0.13 meV per atom in nine of ten, but about one magnetic run in fifty ended in another state."}}, "run_times": {"relaxation_and_ground_state": ["The learned potential PET-MAD, first guess at the structure, which DFT may not use (6 atoms): 11 s on 4 vCPUs (AMD EPYC).", "r²SCAN+rVV10 single point, 5 runs (6 atoms): from 8 s (196 k-points, light settings) to 15 s (512 k-points) on 4 vCPUs (AMD EPYC), summing to 60 s.", "r²SCAN+rVV10 relaxation (6 atoms, 280 k-points, 8 steps): 9 s on 16 vCPUs (AMD EPYC).", "r²SCAN+rVV10 single point with band energies (6 atoms, 270 k-points, bands at 238 k-points): 10 s on 16 vCPUs (AMD EPYC).", "r²SCAN+rVV10 single point with density of states (6 atoms, 140 k-points, 1,120-point k-mesh for the density of states): 10 s on 16 vCPUs (AMD EPYC).", "r²SCAN+rVV10+SOC single point with density of states (6 atoms, 140 k-points, 1,120-point k-mesh for the density of states): 16 s on 16 vCPUs (AMD EPYC).", "Together these used 17 vCPU-minutes."]}}